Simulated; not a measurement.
{"film": "amorphous In–Sn oxide (In:Sn = 9:1)", "atoms_in_a_cell": {"In": 54, "Sn": 6, "O": 93}, "method": "Plane-wave PAW calculations in our DFT code, on periodic amorphous cells of 52 to 72 metal atoms, which a learned potential quenched and r²SCAN relaxed. The other methods are single points there, and the nuclei are at rest. DD-PBE0 has 1/ε∞ of exact exchange, and HISS is a double range-separated hybrid. DD-RSH-CAM has Thomas and Fermi's range here, counting any filled outer d shells, which isn't fitted to ε(q) as the published method's is. In the gaps that share is 0.242 and that range 1.28 Å⁻¹, while for ε∞ DD-PBE0's share is 1.11 over r²SCAN's ε∞ of the cell. The structures are from the one k-point (¼, ¼, ¼), and the levels and masses from a 2×2×2 mesh that includes Γ. Permittivities are by perturbation theory, with the field on a shifted 2×2×2 mesh in r²SCAN, and at that one k-point in DD-PBE0, which lowered a hybrid's ε∞ by 1% in a cell of InGaZnO₄. The middle of the smooth cutoff is at 540 eV, or 510 in the hybrids and 570 in TASK, and the ageing's trials were at 330.", "film's_making": "The film is modelled by 6 cubic and periodic cells of 153 atoms, with no surface and no hydrogen of their own. They're fully oxidised (In at +3, Sn at +4), so no cation dopes them, and they have no carriers. A learned potential cooled each from a melt, at 30 K/ps from 1,900 to 700 K, at no pressure. Its cations began mixed at random, and cells so small can't show whether they would separate. 6 more of this film's cells were dropped for beginning to crystallise. r²SCAN relaxed the cells to zero pressure, though a cube keeps a shear stress, mostly of 1 to 2 GPa, and aged them: it put a vacancy (neutral, and +2) or a proton at each O, or a hydride beside each metal atom, relaxed, undid that and relaxed again, and kept forms that were over 0.04 eV lower with no O–O or metal–metal bond. A wider search can still find lower ones. A sputtered or ALD film isn't made so, and its structure may differ.", "definitions": "The gap is from the highest filled level to the lowest empty one. The former is a localised tail state, so it isn't a Tauc gap. An edge's zero is the electrostatic potential within 0.5 Å of the O nuclei, less the free atom's, as a mean. It depends on the PAW datasets, so only changes between films in one method mean anything. Those aren't band offsets, since the zero moves with O's neighbours, as a core level does. The mass is the mean of three at the conduction band's minimum, with no carriers. The ions' part is harmonic and at fixed strain, and one soft mode can raise it greatly, so a film's is its cells' median. A metal atom is bonded to each O within 2.65 Å for In and 2.6 Å for Sn. The number of atoms that a state is spread over is the inverse of the sum of their shares' squares. Bragg strength is the mean of the three largest |⟨exp(ik·r)⟩|², and crystal-like atoms are counted by Steinhardt's q₆, each for the more ordered of the cations and the anions. A cell that passed 0.35 or 25% was dropped.", "known_errors": "The following tests are of the same methods in amorphous In–Ga–Zn oxides, and not in this film. In one cell of InGaZnO₄, Γ alone gave gaps within 0.05 eV (1.1%) of this mesh's in r²SCAN, TASK, HSE06, PBE0, DD-RSH-CAM and G₀W₀, and finer meshes raised r²SCAN's ε∞ by 0.4%. G₀W₀'s gap there, at Γ, was 21% wider from HSE06 than from r²SCAN. Before any ageing, eight cells of InGaZnO₄ that were three times as large had mean gaps at Γ 11 ± 4% narrower in r²SCAN and 7 ± 2% in HSE06 than eight of 168 atoms (with standard errors). So the gap isn't converged in size, probably since a larger cell holds a deeper tail state. In r²SCAN those cells were 1.3 ± 0.8% denser, and their mean bonds 0.1 to 0.2% longer. For ten cells drawn at random across the films, r²SCAN in VASP (at 600 eV, with its own PAW datasets) gave gaps at Γ 1.2 to 2.7% narrower than our DFT code's, and pressures of 0.8 to 1.1 GPa, which our DFT code's stiffnesses turn into 0.8 to 1.2% more volume. With harder datasets, at 750 eV and Γ alone, one of them had −0.6 GPa.", "lab_check": "Measured amorphous oxides with Sn, Si or Mg were compared with the nearest of our films, or with a mean of two. Films with W, Al, Hf or any other added cation weren't checked, nor were any masses, edges or permittivities. Four densities, of In–Si and In–Sn oxides, were 7.2% off in r²SCAN (root mean square), and their changes by 60% of the measured ones, which misses our bars of 5 and 50%. In–Si's three were 5 to 9% too high and In–Sn's 4% too low, but they were measured in different ways. With no bar set, ours were 16 and 21% denser than an ALD Sn–Zn oxide and SnO₂ from solution. The peaks of nine In–O, Sn–O and Zn–O bond lengths were 0.8% off (root mean square), within our bar of 2%. Against six measured gaps of oxides with Sn or Mg, HSE06's were 17 to 45% too narrow (31% on average), which misses our bar of 15%, r²SCAN's 63% and TASK's 36%, while DD-RSH-CAM's were on average 18% too wide. HISS's and DD-PBE0's were 12 and 15% off, either way (root mean squares). No method gave the changes from film to film better than guessing none, though the papers' ways of reading a gap differ by about as much as their films do. A measured gap is an extrapolated onset, which leaves out the tail states that set these.", "network_in_r²SCAN": {"percent_of_atoms_by_their_number_of_bonds": {"In": {"4": 3, "5": 31, "6": 64, "7": 3}, "Sn": {"5": 14, "6": 86}, "O": {"3": 34, "4": 66, "5": 1}}, "bonds'_quartiles_Å": {"In–O": [2.118, 2.169, 2.242], "Sn–O": [2.037, 2.072, 2.117]}, "percent_of_linked_polyhedra_that_share": {"a corner": 67, "an edge": 31, "a face": 2}, "radius_of_a_cell's_widest_void_to_the_nuclei_Å": 2.4, "Bragg_strength": 0.25, "percent_of_crystal-like_atoms": 6, "mean_Bader_charges_e": {"In": 1.94, "Sn": 2.53, "O": -1.29}}, "edge_states_in_HSE06": {"highest_filled": {"atoms_that_it_is_spread_over": 10, "percent_on": {"In": 5, "Sn": 0, "O": 94}}, "lowest_empty": {"atoms_that_it_is_spread_over": 144, "percent_on": {"In": 43, "Sn": 4, "O": 53}}}, "warnings_on_these_values": ["permittivities: soft_polar_mode (in 6 of 6 cells)", "DD-PBE0's ε∞: coarse_field_mesh (in 6 of 6 cells)"], "values": {"gap, in eV": {"mean": {"r²SCAN": 1.0, "TASK": 1.88, "HSE06": 1.94, "HISS": 2.88, "DD-PBE0": 2.55, "DD-RSH-CAM": 3.24}, "standard_deviation_over_cells": {"r²SCAN": 0.12, "TASK": 0.14, "HSE06": 0.13, "HISS": 0.13, "DD-PBE0": 0.13, "DD-RSH-CAM": 0.13}}, "valence edge against a reference at the O atoms, in eV": {"mean": {"r²SCAN": -10.41, "TASK": -10.94, "HSE06": -11.11, "HISS": -12.15, "DD-PBE0": -11.47, "DD-RSH-CAM": -12.17}, "standard_deviation_over_cells": {"r²SCAN": 0.11, "TASK": 0.12, "HSE06": 0.11, "HISS": 0.11, "DD-PBE0": 0.11, "DD-RSH-CAM": 0.11}}, "conduction edge against a reference at the O atoms, in eV": {"mean": {"r²SCAN": -9.41, "TASK": -9.06, "HSE06": -9.17, "HISS": -9.27, "DD-PBE0": -8.92, "DD-RSH-CAM": -8.94}, "standard_deviation_over_cells": {"r²SCAN": 0.02, "TASK": 0.03, "HSE06": 0.02, "HISS": 0.02, "DD-PBE0": 0.03, "DD-RSH-CAM": 0.03}}, "electron's effective mass, in m₀": {"mean": {"r²SCAN": 0.185, "TASK": 0.231, "HSE06": 0.207}, "standard_deviation_over_cells": {"r²SCAN": 0.004, "TASK": 0.005, "HSE06": 0.004}}, "optical permittivity ε∞": {"mean": {"r²SCAN": 4.58, "DD-PBE0": 4.14}, "standard_deviation_over_cells": {"r²SCAN": 0.05, "DD-PBE0": 0.05}}, "ions' part of the static permittivity": {"median": {"r²SCAN": 13.4}, "standard_deviation_over_cells": {"r²SCAN": 0.9}}, "density, in g/cm³": {"mean": {"r²SCAN": 6.94}, "standard_deviation_over_cells": {"r²SCAN": 0.07}}, "mean In–O bond, in Å": {"mean": {"r²SCAN": 2.195}, "standard_deviation_over_cells": {"r²SCAN": 0.006}}, "mean Sn–O bond, in Å": {"mean": {"r²SCAN": 2.083}, "standard_deviation_over_cells": {"r²SCAN": 0.009}}, "mean number of bonds of In": {"mean": {"r²SCAN": 5.67}, "standard_deviation_over_cells": {"r²SCAN": 0.07}}, "mean number of bonds of Sn": {"mean": {"r²SCAN": 5.86}, "standard_deviation_over_cells": {"r²SCAN": 0.13}}, "mean number of bonds of O": {"mean": {"r²SCAN": 3.67}, "standard_deviation_over_cells": {"r²SCAN": 0.04}}}, "ageing_in_r²SCAN": {"trials": 4330, "distinct_lower_forms_found,_summed_over_their_rounds": 42, "lower_forms_taken": 12, "each_cell's_fall_in_energy_eV": [0.66, 0.0, 0.0, 0.08, 1.21, 1.38], "like_trials_afterwards_at_random_sites": 144, "falls_of_over_0.04_eV_in_those": []}, "note_on_the_runs": "A run of the ageing, or of its test, holds up to about 50 relaxations, of which only the longest gives the steps and atoms below. A figure in a warning there is one run's.", "run_times": ["anneals by molecular dynamics, and relaxations with a learned potential, and not DFT, 10 runs (153 atoms): 106 to 863 s each on one shared H100.", "r²SCAN relaxation of the atoms and the volume, in our DFT code, 16 runs (153 atoms): 21 to 231 s each on 16 vCPUs (AMD EPYC, Intel Xeon).", "rough r²SCAN relaxations that age the cell, in our DFT code, 1447 runs (152 to 154 atoms): 118 to 3,330 s each on 8 vCPUs (AMD EPYC, Intel Xeon).", "r²SCAN relaxations of the ageing's lower forms, in our DFT code, 10 runs (153 atoms): 33 to 402 s each on 16 vCPUs (AMD EPYC, Intel Xeon).", "permittivities by perturbation theory, in r²SCAN and then DD-PBE0, in our DFT code, 6 runs (153 atoms): 67 to 79 s each on one H100.", "single points in r²SCAN, TASK, HSE06, HISS, DD-PBE0, DD-RSH-CAM, with the search for lower states, in our DFT code, 6 runs (153 atoms): 3,335 to 12,989 s each on 32 vCPUs (AMD EPYC, Intel Xeon).", "effective masses by perturbation theory, in r²SCAN, TASK and HSE06, in our DFT code, 5 runs (153 atoms): 212 to 813 s each on 32 vCPUs (AMD EPYC, Intel Xeon).", "r²SCAN relaxations that test the cell's ageing, in our DFT code, 6 runs (152 to 154 atoms): 1,053 to 5,433 s each on 16 vCPUs (AMD EPYC, Intel Xeon).", "effective masses by perturbation theory, in r²SCAN, TASK and HSE06, in our DFT code (153 atoms): 25 s on one H100."]}